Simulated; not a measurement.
{"formula": "TlMnCl3", "space_group": "Pm-3m", "property": "relaxed structure and ground state", "method": {"name": "PBE", "program": "dft", "in_general": "The crystal is relaxed with density functional theory in a plane-wave PAW code, using PBE, a GGA functional, with spin. DFT starts from a learned potential's guess (PET-MAD or PET-OMat) where that lies near the starting structure, and from the starting structure too where the guess goes far. A few collinear magnetic orders are tried wherever a moment survives, and the relaxation keeps the starting symmetry unless such an order lowers it. All this is at 0 K, for perfectly ordered crystals, without zero-point energy, spin–orbit coupling, a Hubbard U or long-range dispersion forces.", "caveats": ["Spin–orbit coupling, which is left out, may narrow this gap. In our tests on 202 insulators with thallium, pooled over methods from PBE and r²SCAN to hybrids and G₀W₀, it took 0.15 eV off the gap in the median, and up to 1.0."]}, "values": {"volume_Å3_per_atom": 25.57, "density_g_per_cm3": 4.75, "formation_energy_eV_per_atom": -1.095, "band_gap_eV": 2.54, "least_direct_gap_eV": 2.54, "magnetic_order": "antiferromagnetic", "net_spin_moment_μB_per_formula_unit": 0.0, "largest_atomic_spin_moment_μB": 4.26}, "structure": {"cell": {"a": 5.038}, "sites": [["Tl", "1a", 0, 0, 0], ["Mn", "1b", 0.5, 0.5, 0.5], ["Cl", "3c", 0, 0.5, 0.5]], "relaxed_in": "PBE", "starting_structure": "a calculated one from the Materials Project", "before_relaxation": {"space_group": "Pm-3m", "cell": {"a": 5.069}, "sites": [["Tl", "1a", 0, 0, 0], ["Mn", "1b", 0.5, 0.5, 0.5], ["Cl", "3c", 0, 0.5, 0.5]]}}, "notes_on_the_results": {"notes": ["Relaxed TlMnCl₃: space group Pm-3m, 5 atoms in the primitive cell, 25.57 Å³ per atom, 4.75 g/cm³", "Neighbours: Tl has 12 Cl at 3.56 Å [TlCl₁₂ cuboctahedron]. Mn has 6 Cl at 2.52 Å [MnCl₆ octahedron]. Cl has 2 Mn at 2.52 Å (180° apart) and 4 Tl at 3.56 Å.", "Formation energy: −1.095 eV per atom, from hcp Tl (space group P6_3/mmc), α-Mn (space group I-43m, taken as ferrimagnetic, unlike the real metal) and Cl₂ molecules.", "Magnetism: antiferromagnetic, with no net moment. Spins are opposed in all of the Mn–Mn pairs at 5.04 Å and in none at 7.12 Å. The spins form alternating (111) layers, 2.9 Å apart. The pairs that Cl bridges at over 140° are Mn–Cl–Mn at 5.04 Å (180°), all opposed. The moments within atomic spheres, whose radii are about 0.4 of each atom's shortest bond and so grow with it, are Mn ±4.26 μB.", "This is the lowest state found from four collinear starts. On the structure relaxed from parallel spins, rougher runs with fewer k-points give the states these energies in meV per Mn, by the share of Mn–Mn pairs that are opposed: this order (all at 5.07 Å), −104; 2/3 at 5.07 Å, −76; 1/3 at 5.07 Å, −42; parallel, 0. With each relaxed and with the full k-points, this state lies 107 meV per Mn below parallel spins.", "Band gap (PBE): 2.54 eV, direct. That is in the zone of the magnetic cell, which is twice as large as the crystal's primitive cell and folds its bands. Spin–orbit coupling, which is left out, may narrow this gap. In our tests on 202 insulators with thallium, pooled over methods from PBE and r²SCAN to hybrids and G₀W₀, it took 0.15 eV off the gap in the median, and up to 1.0."]}, "run_times": {"this_calculation": ["The learned potential PET-OMat, first guess at the structure, which DFT may not use (5 atoms): 7 s on 4 vCPUs (AMD EPYC).", "PBE single point, 6 runs (spin-polarised): from 3 s (5 atoms, 5×5×5 k-mesh) to 4 s (10 atoms, 32 k-points, light settings) on 4 vCPUs (AMD EPYC), summing to 19 s.", "PBE relaxation, 3 runs (spin-polarised): from 5 s (5 atoms, 5×5×5 k-mesh, 5 steps) to 7 s (10 atoms, 4×4×4 k-mesh, 5 steps) on 4 vCPUs (AMD EPYC), summing to 17 s.", "PBE relaxation (10 atoms, 6×6×6 k-mesh, spin-polarised, 2 steps): 4 s on 16 vCPUs (AMD EPYC).", "PBE single point with band energies, 2 runs (10 atoms, 6×6×6 k-mesh, spin-polarised): 5 s (bands at 3 k-points) and 7 s (bands at 20 k-points) on 4 vCPUs (AMD EPYC).", "Together these used 4.7 vCPU-minutes."]}}